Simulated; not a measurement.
{"formula": "Y5Ru2", "space_group": "C2/c", "property": "surface energy and work function", "of": {"face": "(1 1 0)", "termination": "Y, with Ru at 0.93 Å beneath it as cut"}, "method": {"name": "r²SCAN on a slab", "program": "dft", "known_error": "In our r²SCAN tests, work functions were 0.2 eV too low on average and up to 0.7 (37 faces of 16 crystals), and five elements' mean surface energies within 21% of measurement; compounds' are untested."}, "notes": ["The surface stress is rough: in our test on one face of a metal, it went from 0.8 to 1.9 N/m with the mesh and the thickness.", "The cut parts a slightly buckled plane of atoms, and a face that ends in the whole plane can have very different values.", "The cut breaks 14.6 Y–Y (3.54 to 3.66 Å) and 9.7 Y–Ru (2.78 to 3.06 Å) bonds per nm², for the two new faces together.", "The slab is bare and stoichiometric. A learned potential (PET-OMat) chose its cut and starting positions, from which r²SCAN relaxed it. A reconstruction may have been missed, and no other thickness was tried."], "values": {"surface_energy_J_per_m2": 1.22, "work_function_eV": 2.94, "tensile_surface_stress_averaged_over_directions_N_per_m": 0.0, "outer_atoms_move_out_from_slab_middle_A": {"Y": -0.46}}, "structure": {"cell": {"a": 15.847, "b": 6.387, "c": 7.271, "beta": 97.19}, "sites": [["Y", "4e", 0, 0.0766, 0.25], ["Y", "8f", 0.0935, 0.3905, 0.9114], ["Y", "8f", 0.2156, 0.0759, 0.3154], ["Ru", "8f", 0.1113, 0.2164, 0.5767]], "relaxed_in": "r²SCAN", "starting_structure": "a calculated one from the Materials Project", "slab": {"atoms": 28, "thickness_A": 11.8, "surface_cell": {"a": 7.27, "b": 8.54, "gamma": 96.7}}}, "ground_state": {"method": "r²SCAN", "program": "dft", "energy_above_hull_meV_per_atom": 0, "magnetic_order": "none"}, "run_times": {"this_property": ["The learned potential PET-OMat, first guess at the structure, which DFT may not use (14 atoms): 15 s on 4 vCPUs (AMD EPYC).", "The learned potential PET-OMat, screening and relaxations of candidate slabs, 3 runs (at most 112 atoms): from 41 s (1 face) to 3.6 min (15 faces) on 16 vCPUs (Intel Xeon), summing to 5.0 min.", "r²SCAN relaxation in a fixed cell, 3 runs (28 atoms, cell with vacuum): from 49 s (30 k-points, 5 steps) to 70 s (25 k-points, 6 steps) on 16 vCPUs (AMD EPYC), summing to 2.9 min.", "r²SCAN single point, 6 runs: from 38 s (28 atoms, 72 k-points, cell with vacuum) to 74 s (28 atoms, 56 k-points, cell with vacuum) on 16 vCPUs (AMD EPYC), summing to 5.3 min.", "Together these used 3.5 vCPU-hours.", "These runs were for 3 cuts of its faces together."]}}